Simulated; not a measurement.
{"formula": "La2Ni3GaSn4", "space_group": "P-4m2", "property": "relaxed structure and formation energy", "method": {"name": "r²SCAN", "program": "dft", "known_error": "On alloys and other crystals with few anions or none in our tests, it missed measured formation enthalpies by 0.05 eV per atom and volumes by 1.5% on average. Its competing phases and elements may have used any of our builds. Put on one zero, their energies agreed within 0.13 meV per atom in nine of ten, but about one magnetic run in fifty ended in another state."}, "notes": ["A learned potential took the relaxation's first steps, and DFT finished it. No distortion of lower symmetry was looked for, except any that an order of spins or orbitals brings, so the crystal may be unstable against one.", "The values with spin–orbit coupling rest on a further run, with no atom moved. All the others leave it out.", "The hull is built from a list of measured and predicted phases of these elements, in the same method. Most of those were relaxed by a learned potential and then loosely by DFT, which in a few left the potential's cell as it was.", "In our tests the cohesive energies of 22 transition metals missed by 0.4 eV per atom on average, and a compound carries its elements' errors in proportion.", "The states at the Fermi level are averaged over about 0.1 eV.", "A label such as Ni1 counts that element's sites, in the structure's order.", "Our list of phases has no other structure of this formula, so none was compared.", "r²SCAN puts grey tin, the reference for Sn, about 0.1 eV per atom too far below white tin, the metal (against the real difference in Mehl et al., arXiv:2010.07168). So a metal's formation energy can be about 0.1 eV too high for each Sn atom, as our fit to measured intermetallics also finds, with a wide scatter. That changes its energy above the hull only where elemental Sn is a competing phase."], "structure": {"cell": {"a": 4.471, "c": 10.508}, "sites": [["La", "2g", 0, 0.5, 0.2503], ["Ni", "1a", 0, 0, 0], ["Ni", "2g", 0, 0.5, 0.6208], ["Ga", "1b", 0.5, 0.5, 0], ["Sn", "1c", 0.5, 0.5, 0.5], ["Sn", "1d", 0, 0, 0.5], ["Sn", "2g", 0, 0.5, 0.8595]], "relaxed_in": "r²SCAN", "before_relaxation": {"source": "a calculated one from the Alexandria database", "space_group": "P-4m2", "cell": {"a": 4.51, "c": 10.545}, "sites": [["La", "2g", 0, 0.5, 0.2494], ["Ni", "1a", 0, 0, 0], ["Ni", "2g", 0, 0.5, 0.6207], ["Ga", "1b", 0.5, 0.5, 0], ["Sn", "1c", 0.5, 0.5, 0.5], ["Sn", "1d", 0, 0, 0.5], ["Sn", "2g", 0, 0.5, 0.8589]]}}, "values": {"formation_energy_eV_per_atom": -0.565, "energy_above_hull_meV_per_atom": 73, "cohesive_energy_eV_per_atom": 4.34, "band_gap_eV": 0.0, "states_at_fermi_level_per_eV_per_atom": 0.42, "unenhanced_sommerfeld_coefficient_mJ_per_K2_per_mol_of_atoms": 0.99, "density_g_per_cm3": 7.89, "volume_Å3_per_atom": 21.0, "magnetic_order": "none", "formation_energy_with_spin_orbit_eV_per_atom": -0.565, "band_gap_with_spin_orbit_eV": 0.0, "states_at_fermi_level_with_spin_orbit_per_eV_per_atom": 0.42, "dimensions_of_bonding": 3, "is_polar": false, "nearest_neighbours_Å": {"Ni–Sn": 2.51, "Ga–Sn": 2.68, "La–Sn": 3.37}, "neighbours": {"La": "8 Sn (4 at 3.37 and 4 at 3.45 Å), 6 Ni (4 at 3.44 and 2 at 3.45 Å) and 2 Ga at 3.45 Å [1 more Sn at 4.11 Å]", "Ni1": "4 Sn at 2.68 Å, 4 Ga at 3.16 Å and 4 La at 3.45 Å", "Ni2": "5 Sn (1 at 2.51 and 4 at 2.57 Å) and 4 La at 3.44 Å", "Ga": "4 Sn at 2.68 Å, 4 Ni at 3.16 Å and 4 La at 3.45 Å", "Sn1 and Sn2": "4 Ni at 2.57 Å, 4 Sn at 3.16 Å and 4 La at 3.45 Å [distorted cuboctahedron]", "Sn3": "3 Ni (1 at 2.51 and 2 at 2.68 Å), 2 Ga at 2.68 Å and 4 La at 3.37 Å"}, "lowest_mixture_of_other_formulas": [{"formula": "LaNiSn2", "space_group": "Cmcm", "share_of_atoms": 0.8, "formation_energy_eV_per_atom": -0.698, "structure_is_from": "the Materials Project"}, {"formula": "NiGa", "space_group": "P6/mmm", "share_of_atoms": 0.2, "formation_energy_eV_per_atom": -0.402, "structure_is_by_analogy": true}], "energy_above_that_mixture_meV_per_atom": 73}, "notes_on_the_results": {"notes": ["The formation energy is relative to double hcp La, ferromagnetic fcc Ni, α-Ga and grey Sn.", "The NiGa in the mixture lies 41 meV per atom below a measured form, which is in space group Pm-3m (COD 1523760).", "No lower state came from starting with parallel spins."]}, "run_times": {"relaxation_and_ground_state": ["The learned potential PET-OMat, first guess at the structure, which DFT may not use (10 atoms): 10 s on 4 vCPUs (AMD EPYC).", "r²SCAN single point, 5 runs (10 atoms): from 11 s (144 k-points, light settings) to 28 s (432 k-points) on 4 vCPUs (AMD EPYC), summing to 1.7 min.", "r²SCAN relaxation, 2 runs (10 atoms): 15 s (196 k-points, 5 steps) and 32 s (432 k-points, 4 steps) on 16 vCPUs (AMD EPYC).", "r²SCAN single point with band energies (10 atoms, 256 k-points, bands at 121 k-points): 18 s on 16 vCPUs (AMD EPYC).", "r²SCAN single point with density of states (10 atoms, 147 k-points, 1,176-point k-mesh for the density of states): 15 s on 16 vCPUs (AMD EPYC).", "r²SCAN+SOC single point with density of states (10 atoms, 147 k-points, 1,176-point k-mesh for the density of states): 46 s on 16 vCPUs (AMD EPYC).", "Together these used 41 vCPU-minutes."]}}